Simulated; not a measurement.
{"formula": "ScCo2GaC", "space_group": "Cmcm", "property": "orbital make-up of the electronic states", "method": {"name": "r²SCAN, with Löwdin's projections of the states", "program": "our DFT code", "known_error": "In our tests on 61 crystals, our DFT code and VASP agreed within 0.05 eV on a centre and 1 point on a share nine times in ten, but another choice of orbitals often changes a share by 10 to 60% of itself, and typically moves a centre by 0.1 eV, or by 0.3 for an early metal's d and 0.7 for a metal's p."}, "notes": ["Our DFT code projects the states on free atoms' orbitals, made orthogonal by Löwdin's method, and our own script averages over energy, so counts and shares are approximate.", "A shell's centre is the mean energy of the middle 80% of its filled states, over all its element's atoms, and its marks are the means around their 10% and 90% points. Its count includes its share of the bonds, so a formally empty shell has one too.", "Energies are from the Fermi level, and states are counted down to −12 eV, or −17 for Sc 3d, Ga 4s, Ga 4p and C 2p. A shell may have gaps between its marks, so its centre is a mean and needn't be a level. Weight in a distant band can pull a mark far out, and the centre too.", "Densities of states are of both spins, and are converged to about 5%, except beside narrow peaks and in dips. Those at the Fermi level are averaged over about 0.1 eV, so beside a steep edge they take in its tail.", "The rest of the states lies in shells that aren't named, such as most elements' outer s, or in no orbital, as between the atoms. Most metals' empty p shells aren't projected on, so their neighbours' counts and shares take in part of that weight.", "The d shell of Sc is wide enough to take in part of the neighbours' states, so its weight in the filled states and at the Fermi level can be too high.", "The remaining notes are on the crystal's structure and ground state.", "r²SCAN puts the magnetic metals Cr, Fe and Co too low in energy beside many of their compounds, so one that has been made can seem unstable, most of all where that element is among its competing phases."], "caution": "The crystal's structure or ground state is in some doubt; see the notes after the results.", "values": {"filled_shells": {"Sc 3d": {"electrons_per_atom": 1.8, "centre_eV": -2.61, "lower_mark_eV": null, "upper_mark_eV": -0.4}, "Co 3d": {"electrons_per_atom": 7.8, "centre_eV": -2.09, "lower_mark_eV": -4.5, "upper_mark_eV": -0.6}, "Ga 4s": {"electrons_per_atom": 1.3, "centre_eV": -7.24, "lower_mark_eV": -8.6, "upper_mark_eV": -3.7}, "Ga 4p": {"electrons_per_atom": 2.5, "centre_eV": -3.15, "lower_mark_eV": -6.1, "upper_mark_eV": -0.9}, "C 2p": {"electrons_per_atom": 3.3, "centre_eV": -4.31, "lower_mark_eV": -5.4, "upper_mark_eV": -1.8}}, "states_at_the_fermi_level_per_eV_per_atom": 0.59, "mean_states_per_eV_per_atom_in_ranges_from_the_fermi_level": {"−1.5 to 0 eV": 0.98, "−0.3 to 0 eV": 0.64, "0 to 0.3 eV": 0.49, "0 to 1.5 eV": 0.56}, "shares_at_the_fermi_level_percent": {"Co 3d": 57, "Sc 3d": 19, "C 2p": 9, "Ga 4p": 8, "Ga 4s": 1, "the rest": 5}, "states_at_the_fermi_level_per_eV_per_atom_of_its_element": {"Sc 3d": 0.56, "Co 3d": 0.85, "Ga 4s": 0.039, "Ga 4p": 0.24, "C 2p": 0.28}}, "structure": {"cell": {"a": 3.578, "b": 10.407, "c": 6.771}, "sites": [["Sc", "4c", 0, 0.4579, 0.25], ["Co", "8f", 0, 0.1599, 0.0585], ["Ga", "4c", 0, 0.7366, 0.25], ["C", "4a", 0, 0, 0]], "relaxed_in": "r²SCAN", "starting_structure": "a calculated one, made by putting other elements into a structure from the Materials Project or the Crystallography Open Database and relaxing it with the learned potential PET-OMat"}, "ground_state": {"method": "r²SCAN", "program": "our DFT code", "energy_above_hull_meV_per_atom": 73, "magnetic_order": "antiferromagnetic", "kind_of_order_is_decided_in_this_method": false}, "notes_on_the_results": {"notes": ["Part of Sc 3d lies far down, among the s bands, which pull its lower mark down to −7.8 eV, so that isn't given as a value.", "Within 1.5 eV of the Fermi level the density of states, per eV and atom and averaged over about 0.1 eV, is highest (1.33) at −1.20 eV. Within 1.5 eV of the Fermi level it is lowest (0.29) at the upper end of that range.", "The remaining notes are on the crystal's structure and ground state.", "The magnetic order is undecided, since the lowest states are too close to rank with confidence. DFT often gives a metal weak moments that the real one lacks, so this one's may not be real."]}, "run_times": {"this_property": ["Our DFT code, r²SCAN single point with density of states (20 atoms, 240 k-points, 1,260-point k-mesh for the density of states, spin-polarised): 3.1 min on 16 vCPUs (AMD EPYC)."]}}